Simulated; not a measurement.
{"formula": "BaSrMg2Ge2", "space_group": "P4mm", "property": "Bader charges", "method": {"name": "r²SCAN, with Bader's analysis of the density", "program": "our DFT code", "known_error": "In our tests on over 100 crystals, our DFT code's and VASP's mean charges of an element differed by 0.01 e in the median, and by about 0.3 e at most, in perchlorates, where our DFT code's match a calculation with all the electrons."}, "notes": ["Sites are numbered by element in the order of the structure's list, and are given only where an element's atoms differ by 0.05 e or more.", "A Bader charge is not an oxidation state: in a salt it's usually smaller, and in an alloy it also counts how the atoms share the space.", "Our own script averages the atoms' charges, and gives any maximum of the density on a bond between two like atoms of a non-metal or metalloid to those atoms.", "Electrons between the atoms, as in an electride, count as an atom's unless the density has a maximum there."], "structure": {"cell": {"a": 4.617, "c": 7.762}, "sites": [["Ba", "1a", 0, 0, 0], ["Sr", "1b", 0.5, 0.5, 0.3253], ["Mg", "2c", 0.5, 0, 0.656], ["Ge", "1a", 0, 0, 0.4428], ["Ge", "1b", 0.5, 0.5, 0.865]], "relaxed_in": "r²SCAN", "starting_structure": "a calculated one from the Open Quantum Materials Database"}, "values": {"mean_charges_e": {"Ba": 1.13, "Sr": 1.33, "Mg": 1.47, "Ge": -2.7}, "charges_of_unlike_sites_e": {"Ge1": -2.75, "Ge2": -2.65}, "mean_basin_volumes_Å3": {"Ba": 30.6, "Sr": 22.9, "Mg": 7.7, "Ge": 48.3}}, "ground_state": {"method": "r²SCAN", "program": "our DFT code", "energy_above_hull_meV_per_atom": 8, "magnetic_order": "none"}, "run_times": {"this_property": ["Our DFT code, r²SCAN single point with Bader charges (6 atoms, 512 k-points): 24 s on 4 vCPUs (AMD EPYC)."]}}